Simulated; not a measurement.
{"series": "K on C's site in different crystals", "what_changes": "the host, in order of its band gap", "about": "These values are gathered from the members' own records, and the series may have further members that aren't given here. A pair of members is compared in the methods that have both. The methods disagree on it if two put it in opposite orders, each by more than any stated margin, and it's otherwise too close to tell if one is within that margin. Signs are counted likewise. A percentage is null where the mean size is within the margin. Agreement between methods doesn't show that they're right.", "quantities": [{"quantity": "the donor level, at which it stops being positive, in eV below the conduction-band bottom", "methods_and_checks": ["Each member is one guest atom in a supercell at one k-point, corrected for the cell's size, and usually by a larger cell in r²SCAN, which in narrow gaps has four. With VASP its structures were searched for in PBEsol and relaxed in r²SCAN, with rVV10 where that is named. The hybrids HSE06 and DD-RSH-CAM, in our DFT code, start mainly from those and from each other's, and r²SCAN's levels are set against HSE06's band edges, so the three aren't independent. Spin–orbit coupling is left out. Where an element has several sites, members may be on different ones. A value that isn't settled is left out, and the members' own records have further doubts. On 104 measured levels r²SCAN was 14% of the gap off on average, which passed our mark. It missed on 3d metals on a site and in Ge. On 105 measured levels HSE06 was 13% of the gap off on average, which passed our mark. It missed on 3d metals on a site, on interstitials and in Ge. On 98 measured levels DD-RSH-CAM was 16% of the gap off on average, which passed our mark. It missed on 3d metals on a site, on interstitials, in Ge, on single acceptors, on interstitial hydrogen and on 3d metals. The tests of the method as it's run here weren't blind: the calculation, and our rules for which values count, were refined after results on those cases had been seen, though nothing was fitted to them. In earlier blind tests against measurement, all three passed our mark on hydrogen and missed it on single donors, and r²SCAN passed it on 3d metals and missed it on single acceptors. A level in the gap is never negative, so the tally of signs says nothing here."], "members": [{"member": "SiC (F-43m)", "note": "It is probably shallower than is given in r²SCAN. A spread carrier makes it less sure in HSE06. It isn't settled in DD-RSH-CAM.", "r²SCAN": 0.07, "HSE06": 0.14}, {"member": "SiC (P6_3mc)", "r²SCAN": 0.76, "HSE06": 0.9, "DD-RSH-CAM": 0.95}, {"member": "C (Fd-3m)", "note": "It was also given starting structures that our other runs suggested, which other members may have lacked.", "r²SCAN": 2.67, "HSE06": 2.76, "DD-RSH-CAM": 2.83}], "agreement": {"margin": 0.05, "all methods": {"on_each_member's_sign": {"agree": 3, "disagree": 0}, "on_each_pair's_order": {"agree": 3, "disagree": 0}}, "HSE06 against r²SCAN": {"on_each_member's_sign": {"agree": 3, "disagree": 0}, "on_each_pair's_order": {"agree": 3, "disagree": 0}, "mean_difference": 0.1, "mean_absolute_difference_as_percent_of_the_mean_size": 8.6, "mean_absolute_difference_in_changes_between_members_as_percent_of_their_mean_size": 2.7}, "DD-RSH-CAM against r²SCAN": {"on_each_member's_sign": {"agree": 2, "disagree": 0}, "on_each_pair's_order": {"agree": 1, "disagree": 0}, "mean_difference": 0.175, "mean_absolute_difference_as_percent_of_the_mean_size": 10.2, "mean_absolute_difference_in_changes_between_members_as_percent_of_their_mean_size": 1.6}}}, {"quantity": "the acceptor level, at which it turns negative, in eV above the valence-band top", "methods_and_checks": ["Each member is one guest atom in a supercell at one k-point, corrected for the cell's size, and usually by a larger cell in r²SCAN, which in narrow gaps has four. With VASP its structures were searched for in PBEsol and relaxed in r²SCAN, with rVV10 where that is named. The hybrids HSE06 and DD-RSH-CAM, in our DFT code, start mainly from those and from each other's, and r²SCAN's levels are set against HSE06's band edges, so the three aren't independent. Spin–orbit coupling is left out. Where an element has several sites, members may be on different ones. A value that isn't settled is left out, and the members' own records have further doubts. On 104 measured levels r²SCAN was 14% of the gap off on average, which passed our mark. It missed on 3d metals on a site and in Ge. On 105 measured levels HSE06 was 13% of the gap off on average, which passed our mark. It missed on 3d metals on a site, on interstitials and in Ge. On 98 measured levels DD-RSH-CAM was 16% of the gap off on average, which passed our mark. It missed on 3d metals on a site, on interstitials, in Ge, on single acceptors, on interstitial hydrogen and on 3d metals. The tests of the method as it's run here weren't blind: the calculation, and our rules for which values count, were refined after results on those cases had been seen, though nothing was fitted to them. In earlier blind tests against measurement, all three passed our mark on hydrogen and missed it on single donors, and r²SCAN passed it on 3d metals and missed it on single acceptors. A level in the gap is never negative, so the tally of signs says nothing here."], "members": [{"member": "SiC (F-43m)", "note": "None was found in r²SCAN and HSE06. It isn't settled in DD-RSH-CAM."}, {"member": "SiC (P6_3mc)", "r²SCAN": 2.5, "HSE06": 2.44, "DD-RSH-CAM": 2.51}, {"member": "C (Fd-3m)", "note": "It was also given starting structures that our other runs suggested, which other members may have lacked.", "r²SCAN": 3.46, "HSE06": 3.29, "DD-RSH-CAM": 3.59}], "agreement": {"margin": 0.05, "all methods": {"on_each_member's_sign": {"agree": 2, "disagree": 0}, "on_each_pair's_order": {"agree": 1, "disagree": 0}}, "HSE06 against r²SCAN": {"on_each_member's_sign": {"agree": 2, "disagree": 0}, "on_each_pair's_order": {"agree": 1, "disagree": 0}, "mean_difference": -0.115, "mean_absolute_difference_as_percent_of_the_mean_size": 3.9, "mean_absolute_difference_in_changes_between_members_as_percent_of_their_mean_size": 11.5}, "DD-RSH-CAM against r²SCAN": {"on_each_member's_sign": {"agree": 2, "disagree": 0}, "on_each_pair's_order": {"agree": 1, "disagree": 0}, "mean_difference": 0.07, "mean_absolute_difference_as_percent_of_the_mean_size": 2.3, "mean_absolute_difference_in_changes_between_members_as_percent_of_their_mean_size": 12.5}}}, {"quantity": "formation energy from the elements at 0 K, with the Fermi level in mid-gap, in eV", "methods_and_checks": ["The guest comes from its element at 0 K, and any atom that it replaces returns to its own, so no compound limits their chemical potentials. The Fermi level is in the middle of HSE06's gap, and each method has its own lowest charge there. The elements have r²SCAN's structures and magnetic orders in each method, but for weak moments and moves worth under 0.05 eV, and any change that r²SCAN found in a larger supercell is added in each. Unless it's noted otherwise, the r²SCAN and rev-vdW-DF2 values are VASP's, shifted by our DFT code's difference from it on single points in r²SCAN. The HSE06 value comes from the same code and supercells as its levels, with no dispersion forces. The rev-vdW-DF2 value comes from single points in VASP on r²SCAN's structures and spins, at each charge within 0.5 eV of the lowest in r²SCAN. HSE06's and rev-vdW-DF2's formation energies haven't been checked against measurements."], "members": [{"member": "SiC (F-43m)", "r²SCAN": 9.83, "HSE06": 10.21, "rev-vdW-DF2": 9.53}, {"member": "SiC (P6_3mc)", "note": "The charge in mid-gap is +1 in r²SCAN, +1 in HSE06, +2 in rev-vdW-DF2.", "r²SCAN": 11.62, "HSE06": 12.04, "rev-vdW-DF2": 11.45}, {"member": "C (Fd-3m)", "note": "It was also given starting structures that our other runs suggested, which other members may have lacked.", "r²SCAN": 19.33, "HSE06": 19.86, "rev-vdW-DF2": 19.08}], "agreement": {"margin": 0.1, "all methods": {"on_each_member's_sign": {"agree": 3, "disagree": 0}, "on_each_pair's_order": {"agree": 3, "disagree": 0}}, "HSE06 against r²SCAN": {"on_each_member's_sign": {"agree": 3, "disagree": 0}, "on_each_pair's_order": {"agree": 3, "disagree": 0}, "mean_difference": 0.443, "mean_absolute_difference_as_percent_of_the_mean_size": 3.3, "mean_absolute_difference_in_changes_between_members_as_percent_of_their_mean_size": 1.6}, "rev-vdW-DF2 against r²SCAN": {"on_each_member's_sign": {"agree": 3, "disagree": 0}, "on_each_pair's_order": {"agree": 3, "disagree": 0}, "mean_difference": -0.24, "mean_absolute_difference_as_percent_of_the_mean_size": 1.8, "mean_absolute_difference_in_changes_between_members_as_percent_of_their_mean_size": 1.4}}}]}